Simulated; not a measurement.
{"formula": "PdPtCuAl", "space_group": "Pmmm", "property": "optical response and colour of a metal", "method": {"name": "r²SCAN", "program": "dft", "known_error": "In our tests on 21 metals, its reflectance near 633 nm missed the measured one by 4 percentage points in the median, but by 19 to 28 in copper, TiN and AuAl₂, and in an earlier test by 38 in VN."}, "notes": ["The spectrum is that of independent particles, without local fields or spin–orbit coupling. The free electrons' damping isn't calculated, but taken as 0.1 eV. The transitions between bands are smeared by 0.1 eV, and their lifetimes, which would smooth peaks and dips, are left out.", "A reflectance is a flat surface's at normal incidence, and the colour is that of its mirror reflection in daylight. They and ε are means over polarisations. The film is free-standing and has that mean ε, and the sunlight is AM1.5G. The sphere is far smaller than the wavelength, and a value for a range is a mean over photon energy.", "r²SCAN puts the filled d bands of Cu too high, so any transitions from them begin too low, in a true metal by some tenths of an eV.", "The lowest plasmon is taken as the first energy at which ε₁ rises through zero with an ε₂ under 2, or under 5 if that zero is sharp. The strongest peak of energy loss can lie far higher. Over 8 eV ε₁ often grazes zero, so the plasmon can be many eV wide, and another zero could have counted. Its energy hasn't been tested against measurement."], "structure": {"cell": {"a": 3.455, "b": 3.957, "c": 3.996}, "sites": [["Pd", "1a", 0, 0, 0], ["Pt", "1g", 0, 0.5, 0.5], ["Cu", "1f", 0.5, 0.5, 0], ["Al", "1d", 0.5, 0, 0.5]], "relaxed_in": "r²SCAN", "starting_structure": "a calculated one from the Alexandria database"}, "values": {"unscreened_plasma_energy_of_free_electrons_eV": 4.71, "least_unscreened_plasma_energy_over_polarisations_eV": 3.97, "polarisation_of_plasmon_and_onset": "along a", "lowest_plasmon_eV": 18.0, "interband_onset_eV": null, "reflectance_percent": {"450 nm": 56, "550 nm": 61, "633 nm": 61, "650 nm": 61}, "permittivity_at_633_nm": {"ε1": -5.6, "ε2": 22}, "interband_ε2": {"0.5 eV": 21, "0.75 eV": 37, "1 eV": 55, "1.25 eV": 42, "1.5 eV": 31, "2 eV": 22, "3 eV": 11, "5 eV": 5.2}, "plasmonic_quality_−ε1/ε2_at_633_nm": 0.25, "colour_CIELAB": {"L*": 82, "a*": -1, "b*": 4, "C*": 4}, "sunlight_absorbed_by_an_opaque_piece_percent": 37, "daylight_through_a_10_nm_film_percent": 22, "width_of_hyperbolic_range_eV": 0.0, "absorption_of_a_small_sphere_in_water_um2_per_um3": {"400 to 700 nm": 17, "700 to 1350 nm": 3.9}, "mean_interband_ε2_from_800_to_2500_nm": 40}, "ground_state": {"method": "r²SCAN", "program": "dft", "energy_above_hull_meV_per_atom": 7, "magnetic_order": "none"}, "notes_on_the_results": {"notes": ["The free electrons' plasma energy is 4.71 eV (5.8 along a, 4.2 along b and 4.0 along c). The plasmon is given for light polarised along a, where the crystal conducts best. That polarisation's ε₁ first rises through zero at 0.72 eV, but with an ε₂ of 50 that is too damped to count as a plasmon. The lowest zero that is sharp, or has little loss, is the plasmon at 18.00 eV.", "Up to 8 eV, the mean ε₂ of the transitions between bands has a local peak of 55 at 1.0 eV. For light polarised along a, the ε₂ of the transitions between bands is already over 1 at 0.3 eV, the lowest energy that is looked at, so no onset is given. A clear window, in which it stays under 1 just above the plasmon, is looked for only where the plasmon lies under 5 eV.", "At 633 nm, by axis, ε is −13 + 20i along a, −1.6 + 23i along b and −2.0 + 24i along c. Depending on the polarisation, it reflects 69% along a, 57% along b and 58% along c, a contrast of 12 points.", "The absorption of a small sphere of it in water has no strong, clear peak between 0.5 and 5 eV, but rises to 66 μm² per μm³ by 5 eV. The sphere's plasmon needs ε₁ near −3.5 and a small ε₂.", "From 6.68 eV to 8 eV, the highest that is looked at, ε₁ is negative for one polarisation and positive for another, and that is the widest of several such stretches. But to count as hyperbolic it has to be larger in size than ε₂ in both, and no such range is 0.05 eV wide. Within that stretch it comes nearest at 7.53 eV, where ε is −0.74 + 4.6i along a, −0.07 + 5.0i along b and 0.86 + 5.3i along c."]}, "run_times": {"this_property": ["r²SCAN single point with independent-particle optics (4 atoms, 1,024 k-points, 28 empty bands, k·p interpolation between the k-points): 6.2 min on 4 vCPUs (AMD EPYC)."]}}